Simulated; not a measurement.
{"formula": "Mg2Ag3Al", "space_group": "Cmcm", "property": "orbital make-up of the electronic states", "method": {"name": "r²SCAN, with Löwdin's projections of the states", "program": "our DFT code", "known_error": "In our tests on 61 crystals, our DFT code and VASP agreed within 0.05 eV on a centre and 1 point on a share nine times in ten, but another choice of orbitals often changes a share by 10 to 60% of itself, and typically moves a centre by 0.1 eV, or by 0.3 for an early metal's d and 0.7 for a metal's p."}, "notes": ["Our DFT code projects the states on free atoms' orbitals, made orthogonal by Löwdin's method, and our own script averages over energy, so counts and shares are approximate.", "A shell's centre is the mean energy of the middle 80% of its filled states, over all its element's atoms, and its marks are the means around their 10% and 90% points. Its count includes its share of the bonds, so a formally empty shell has one too.", "Energies are from the Fermi level, and states are counted down to −12 eV, or −17 for Al 3p. A shell may have gaps between its marks, so its centre is a mean and needn't be a level. Weight in a distant band can pull a mark far out, and the centre too.", "Densities of states are of both spins, and are converged to about 5%, except beside narrow peaks and in dips. Those at the Fermi level are averaged over about 0.1 eV, so beside a steep edge they take in its tail."], "caution": "Some of these results are doubtful; see the notes after them.", "values": {"filled_shells": {"Ag 4d": {"electrons_per_atom": 9.8, "centre_eV": -5.34, "lower_mark_eV": -6.3, "upper_mark_eV": -4.2}, "Al 3p": {"electrons_per_atom": 3.2, "centre_eV": -2.97, "lower_mark_eV": -6.3, "upper_mark_eV": -0.6}}, "states_at_the_fermi_level_per_eV_per_atom": 0.27, "mean_states_per_eV_per_atom_in_ranges_from_the_fermi_level": {"−1.5 to 0 eV": 0.3, "−0.3 to 0 eV": 0.28, "0 to 0.3 eV": 0.27, "0 to 1.5 eV": 0.22}, "shares_at_the_fermi_level_percent": {"Al 3p": 25, "Ag 4d": 7, "the rest": 69}, "states_at_the_fermi_level_per_eV_per_atom_of_its_element": {"Ag 4d": 0.036, "Al 3p": 0.4}}, "structure": {"cell": {"a": 9.073, "b": 5.195, "c": 8.987}, "sites": [["Mg", "8g", 0.1675, 0.1635, 0.25], ["Ag", "4a", 0, 0, 0], ["Ag", "8e", 0.3388, 0, 0], ["Al", "4c", 0, 0.6652, 0.25]], "relaxed_in": "r²SCAN", "starting_structure": "a calculated one from the Alexandria database"}, "ground_state": {"method": "r²SCAN", "program": "our DFT code", "energy_above_hull_meV_per_atom": 76, "magnetic_order": "none"}, "notes_on_the_results": {"notes": ["Within 1.5 eV of the Fermi level the density of states, per eV and atom and averaged over about 0.1 eV, is highest (0.35) at −1.00 eV. Within 1.5 eV of the Fermi level it is lowest (0.17) at +1.10 eV.", "The rest of the states lies in shells that aren't named, such as most elements' outer s, or in no orbital, as between the atoms. At the Fermi level it is so large that the named shells are a poor description. Most metals' empty p shells aren't projected on, so their neighbours' counts and shares take in part of that weight.", "The remaining notes are on the crystal's structure and ground state.", "Another structure of this formula, one from Alexandria in space group Cmmm, lies 64 meV per atom below the crystal."]}, "run_times": {"this_property": ["Our DFT code, r²SCAN single point with density of states (12 atoms, 256 k-points, 1,800-point k-mesh for the density of states): 35 s on 16 vCPUs (Intel Xeon)."]}}